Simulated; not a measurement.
{"formula": "YbAl2Si2O8", "space_group": "P-3c1", "property": "Bader charges", "method": {"name": "r²SCAN, with Bader's analysis of the density", "program": "our DFT code", "known_error": "In our tests on over 100 crystals, our DFT code's and VASP's mean charges of an element differed by 0.01 e in the median, and by about 0.3 e at most, in perchlorates, where our DFT code's match a calculation with all the electrons."}, "notes": ["A Bader charge is not an oxidation state: in a salt it's usually smaller, and in an alloy it also counts how the atoms share the space.", "Our own script averages the atoms' charges, and gives any maximum of the density on a bond between two like atoms of a non-metal or metalloid to those atoms.", "Electrons between the atoms, as in an electride, count as an atom's unless the density has a maximum there.", "The values leave out spin–orbit coupling.", "The remaining notes are on the crystal's structure and ground state.", "r²SCAN binds trivalent Yb too weakly, by about 0.6 eV for each Yb atom beyond its usual error, and divalent YbCl₂ by 0.4, in our tests against measurement."], "caution": "The crystal's structure or ground state is in some doubt; see the notes after the results.", "values": {"mean_charges_e": {"Yb": 1.7, "Al": 2.58, "Si": 3.33, "O": -1.69}, "mean_basin_volumes_Å3": {"Yb": 15.7, "Al": 3.5, "Si": 2.8, "O": 17.0}}, "structure": {"cell": {"a": 5.131, "c": 14.809}, "sites": [["Yb", "2b", 0, 0, 0], ["Al", "4d", "1/3", "2/3", 0.1416], ["Si", "4d", "1/3", "2/3", 0.3634], ["O", "4d", "1/3", "2/3", 0.2565], ["O", "12g", 0.0133, 0.3945, 0.4027]], "relaxed_in": "r²SCAN", "starting_structure": "a guess, made by putting other elements into another crystal's structure, and relaxing or resizing it with learned potentials"}, "ground_state": {"method": "r²SCAN", "program": "our DFT code", "energy_above_hull_meV_per_atom": 5, "magnetic_order": "none"}, "notes_on_the_results": {"notes": ["The basins leave out 3% of the cell, where the density is under 0.001 electrons per bohr³.", "The remaining notes are on the crystal's structure and ground state.", "r²SCAN puts ytterbium's filled 4f states too high, which often closes a gap. In that functional the crystal's electrons nearly fill whole bands, so the real one may well be a semiconductor.", "Spin–orbit coupling takes the ground state's density of states at the Fermi level from 0.14 to 0.00 per eV per atom."]}, "run_times": {"this_property": ["Our DFT code, r²SCAN single point with Bader charges (26 atoms, 400 k-points): 28 s on 16 vCPUs (Intel Xeon)."]}}